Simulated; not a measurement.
{"material": "AlN with La on 8.33% of the cation sites, with the dopants in quasi-random arrangement 4, stress-free", "series": ["AlN with 4 La on cation sites, in a cell of 48 formula units, stress-free: the dopants' arrangement changes", "AlN with 4 X on cation sites, in a cell of 48 formula units, with the dopants in quasi-random arrangement 4, stress-free: the element X changes", "AlN with n La on cation sites, in a cell of 48 formula units, with the dopants in quasi-random arrangement 4, stress-free: the number n changes"], "method": "Plane-wave PAW DFT in our DFT code, with static nuclei, in a neutral periodic cell of 48 formula units, Al44La4N48. Structures were searched with the learned potential PET-MAD, which also proposed the steps, and relaxed on r²SCAN+rVV10's forces at the k-point (¼, ¼, ¼). Values in r²SCAN, PBEsol and LDA are each relaxed again in that functional, on its own lattice, and HSE06's are single points on the r²SCAN+rVV10 structures. Energies, gaps and charges are taken on four k-points that include Γ, after a search for lower electronic states, which also tries spin in the main method, and in the others if the gap is narrow. A gap is between the last filled and the first empty level there, a defect's included. The smooth cutoff is centred at 570 eV, or 510 eV in HSE06. The cell's size and c/a are free, and it keeps its hexagonal or cubic shape. The cations are in one fixed quasi-random arrangement. Coordinations are Hoppe's effective ones, with their weighted bond lengths. The layered structure is the wurtzite's own cell, relaxed with each column's mean buckling held at zero, so it needn't be a minimum. Rock salt and zinc blende have a quasi-random arrangement of their own. Two cells' levels are lined up by the mean electrostatic potential at their N atoms. There is no vibrational, surface or interface energy.", "known_errors": ["The checks against measurements give mean differences, for r²SCAN+rVV10 unless another method is named. Our marks were set beforehand. A value's is in brackets, and changes between compositions or stresses have to be within 50% of their size, with 80% going the right way.", "The lattice constant a, against AlScN and GaScN films: 0.8% off on 13 values (mark 1%); the changes are 31% off; 9 of 9 go the right way. This met our marks.", "The ratio c/a, against AlScN, AlBN, GaScN and ZnMgO films: 0.9% off on 20 values (mark 1.5%); the changes are 33% off; 12 of 12 go the right way. This met our marks.", "The HSE06 gap, against AlScN, AlBN, AlYN and ZnMgO films: 12% off on 13 values (mark 10%); the changes are 39% off; 7 of 8 go the right way. This missed our marks.", "The dopant's share past which rock salt is lower than wurtzite, against where it first appears in films: 33% off on 4 values (mark 25%). This missed our marks. It's 49% against 35 to 40% in AlScN, 37% against 58% in ZnMgO, and 19% against 30% in AlCrN.", "Other dopants weren't checked, nor the effects of vacancies or strain.", "VASP's r²SCAN+rVV10 differs by 1% on 7 energies (of 339 meV per formula unit on average).", "In undoped crystals, on 33 energies (of 350 meV per formula unit on average), the differences from the RPA are 3% for r²SCAN+rVV10, 5% for r²SCAN, 9% for PBEsol, 6% for LDA and 4% for HSE06.", "A doped cell's stress-free phases are searched twice, the second time harder. So a lower form may remain.", "Another quasi-random arrangement of the dopants changed 36 energies between phases by 5% on average, and 27 meV per formula unit at most."], "energy_over_the_wurtzite_phase_meV_per_formula_unit": {"layered hexagonal (held flat)": {"r²SCAN+rVV10": 282.0, "r²SCAN": 290.1, "PBEsol": 234.0, "LDA": 236.4, "HSE06": 275.8, "methods_agree_on_the_sign": "yes"}, "rock salt": {"r²SCAN+rVV10": 451.2, "r²SCAN": 484.0, "PBEsol": 348.0, "LDA": 344.6, "HSE06": 445.9, "methods_agree_on_the_sign": "yes"}, "zinc blende": {"r²SCAN+rVV10": 53.8, "r²SCAN": 54.3, "PBEsol": 50.5, "LDA": 50.6, "HSE06": 59.2, "methods_agree_on_the_sign": "yes"}}, "lowest_of_these": {"r²SCAN+rVV10": "wurtzite", "r²SCAN": "wurtzite", "PBEsol": "wurtzite", "LDA": "wurtzite", "HSE06": "wurtzite"}, "changes": {"from": "AlN with La on 8.33% of the cation sites, stress-free", "the wurtzite phase's own energy, in meV per formula unit": {"r²SCAN+rVV10": 11.2, "r²SCAN": 11.2, "PBEsol": 9.5, "LDA": 9.9, "HSE06": 11.1, "methods_agree_on_the_sign": "yes"}, "the layered hexagonal (held flat) phase's energy over the wurtzite phase's, in meV per formula unit": {"r²SCAN+rVV10": 7.5, "r²SCAN": 7.7, "PBEsol": 6.5, "LDA": 6.6, "HSE06": 7.2, "methods_agree_on_the_sign": "yes"}, "the rock salt phase's energy over the wurtzite phase's, in meV per formula unit": {"r²SCAN+rVV10": 14.9, "r²SCAN": 12.6, "PBEsol": 13.8, "LDA": 14.8, "HSE06": 15.2, "methods_agree_on_the_sign": "yes"}, "the zinc blende phase's energy over the wurtzite phase's, in meV per formula unit": {"r²SCAN+rVV10": 10.4, "r²SCAN": 10.3, "PBEsol": 8.9, "LDA": 9.1, "HSE06": 10.3, "methods_agree_on_the_sign": "yes"}, "the wurtzite phase's gap, in eV": {"r²SCAN+rVV10": -0.04, "r²SCAN": -0.04, "PBEsol": -0.02, "LDA": -0.02, "HSE06": -0.03, "methods_agree_on_the_sign": "too close to tell"}, "the wurtzite phase's last filled and first empty levels, in eV": {"HSE06": [0.02, -0.01]}}, "phases": {"wurtzite": {"search": "PET-MAD relaxed 51 starts, of which 51 kept this phase, and r²SCAN+rVV10 refined 2.", "r²SCAN+rVV10": {"a_A": 3.177, "c_A": 5.082, "c_over_a": 1.599, "mean_u": 0.3822, "least_and_most_buckling_of_a_column_A": [0.38, 0.7], "volume_per_cation_site_A3": 22.21, "by_element": {"Al": {"coordination": 4.0, "bond_A": 1.905, "bader_charge_e": 2.49}, "La": {"coordination": 4.1, "bond_A": 2.298, "bader_charge_e": 1.79}, "N": {"coordination": 3.7, "bond_A": 1.909, "bader_charge_e": -2.43}}}, "r²SCAN": {"a_A": 3.182, "c_A": 5.089}, "PBEsol": {"a_A": 3.184, "c_A": 5.084}, "LDA": {"a_A": 3.159, "c_A": 5.045}, "gap_eV": {"r²SCAN+rVV10": 3.36, "r²SCAN": 3.38, "PBEsol": 2.75, "LDA": 2.89, "HSE06": 4.2}}, "layered hexagonal (held flat)": {"r²SCAN+rVV10": {"a_A": 3.369, "c_A": 4.322, "c_over_a": 1.283, "mean_u": 0.5, "least_and_most_buckling_of_a_column_A": [0.0, 0.0], "volume_per_cation_site_A3": 21.24, "by_element": {"Al": {"coordination": 4.3, "bond_A": 1.951, "bader_charge_e": 2.51}, "La": {"coordination": 4.8, "bond_A": 2.309, "bader_charge_e": 1.76}, "N": {"coordination": 4.1, "bond_A": 1.956, "bader_charge_e": -2.45}}}, "r²SCAN": {"a_A": 3.373, "c_A": 4.331}, "PBEsol": {"a_A": 3.382, "c_A": 4.305}, "LDA": {"a_A": 3.357, "c_A": 4.265}, "gap_eV": {"r²SCAN+rVV10": 2.84, "r²SCAN": 2.87, "PBEsol": 2.33, "LDA": 2.45, "HSE06": 3.6}, "last_filled_and_first_empty_levels'_shifts_from_the_wurtzite_phase_eV": {"HSE06": [0.62, 0.02]}}, "rock salt": {"search": "PET-MAD relaxed 67 starts, of which 67 kept this phase, and r²SCAN+rVV10 refined 5.", "r²SCAN+rVV10": {"a_A": 4.229, "volume_per_cation_site_A3": 18.91, "by_element": {"Al": {"coordination": 5.2, "bond_A": 2.009, "bader_charge_e": 2.52}, "La": {"coordination": 5.8, "bond_A": 2.399, "bader_charge_e": 1.8}, "N": {"coordination": 4.9, "bond_A": 2.012, "bader_charge_e": -2.46}}}, "r²SCAN": {"a_A": 4.241}, "PBEsol": {"a_A": 4.204}, "LDA": {"a_A": 4.17}, "gap_eV": {"r²SCAN+rVV10": 2.56, "r²SCAN": 2.59, "PBEsol": 2.09, "LDA": 2.09, "HSE06": 3.22}, "last_filled_and_first_empty_levels'_shifts_from_the_wurtzite_phase_eV": {"HSE06": [0.34, -0.63]}}, "zinc blende": {"search": "PET-MAD relaxed 51 starts, of which 51 kept this phase, and r²SCAN+rVV10 refined 2.", "r²SCAN+rVV10": {"a_A": 4.463, "volume_per_cation_site_A3": 22.22, "by_element": {"Al": {"coordination": 4.0, "bond_A": 1.906, "bader_charge_e": 2.48}, "La": {"coordination": 4.0, "bond_A": 2.292, "bader_charge_e": 1.76}, "N": {"coordination": 3.7, "bond_A": 1.91, "bader_charge_e": -2.42}}}, "r²SCAN": {"a_A": 4.469}, "PBEsol": {"a_A": 4.47}, "LDA": {"a_A": 4.435}, "gap_eV": {"r²SCAN+rVV10": 2.89, "r²SCAN": 2.91, "PBEsol": 2.33, "LDA": 2.4, "HSE06": 3.68}, "last_filled_and_first_empty_levels'_shifts_from_the_wurtzite_phase_eV": {"HSE06": [0.18, -0.34]}}}, "r²SCAN+rVV10_structure_of_the_wurtzite_phase": {"cell_A": [[9.532, 0.0, 0.0], [0.0, 11.006, 0.0], [0.0, 0.0, 10.164]], "fractional_positions": {"Al": "0.9986 0.0009 0.0004; 0.1516 0.2433 0.9967; 0.9994 0.1660 0.2479; 0.1602 0.4131 0.2625; 0.0075 0.9965 0.4959; 0.1615 0.2457 0.5020; 0.9971 0.1651 0.7499; 0.1580 0.4118 0.7435; 0.9947 0.4964 0.9969; 0.1631 0.7588 0.9965; 0.0026 0.6655 0.2482; 0.1617 0.9199 0.2489; 0.0010 0.5004 0.5018; 0.1650 0.7514 0.4978; 0.0008 0.6660 0.7473; 0.1607 0.9154 0.7493; 0.3145 0.0014 0.9929; 0.3227 0.1712 0.2615; 0.5016 0.4158 0.2738; 0.3262 0.9956 0.5101; 0.4993 0.2546 0.5001; 0.3237 0.1639 0.7426; 0.5045 0.4231 0.7344; 0.5034 0.7495 0.9893; 0.3313 0.6585 0.2631; 0.3270 0.4990 0.5006; 0.4970 0.7431 0.5091; 0.3295 0.6736 0.7405; 0.4955 0.9148 0.7629; 0.6837 0.0014 0.9912; 0.8419 0.2529 0.0003; 0.6785 0.1790 0.2554; 0.8383 0.4186 0.2492; 0.8391 0.2607 0.4999; 0.6733 0.1689 0.7555; 0.8334 0.4183 0.7498; 0.6746 0.5064 0.9969; 0.8390 0.7460 0.9996; 0.6674 0.6556 0.2454; 0.8479 0.9138 0.2405; 0.6724 0.5035 0.5002; 0.8428 0.7428 0.4940; 0.6712 0.6667 0.7483; 0.8382 0.9116 0.7606", "La": "0.4960 0.2498 0.0009; 0.3254 0.5127 0.0036; 0.4981 0.9125 0.2347; 0.6793 0.9986 0.5072", "N": "0.0041 0.0017 0.1864; 0.1630 0.2542 0.1908; 0.9966 0.1639 0.4381; 0.1607 0.4107 0.4496; 0.9949 0.9993 0.6867; 0.1600 0.2467 0.6855; 0.9935 0.1614 0.9388; 0.1371 0.3993 0.9268; 0.0040 0.5013 0.1878; 0.1713 0.7499 0.1898; 0.0066 0.6608 0.4367; 0.1693 0.9165 0.4379; 0.9969 0.5017 0.6885; 0.1609 0.7524 0.6844; 0.0049 0.6631 0.9388; 0.1548 0.9172 0.9359; 0.3028 0.0197 0.1777; 0.4966 0.2496 0.2307; 0.3301 0.1628 0.4507; 0.5011 0.4231 0.4600; 0.3294 0.9957 0.6971; 0.4997 0.2470 0.6954; 0.2990 0.1557 0.9235; 0.5237 0.4387 0.9143; 0.3302 0.4912 0.2350; 0.4948 0.7077 0.1711; 0.3306 0.6656 0.4497; 0.4753 0.9022 0.4614; 0.3265 0.5014 0.6938; 0.5044 0.7486 0.6958; 0.3299 0.7045 0.9202; 0.4996 0.9234 0.9583; 0.7006 0.0187 0.1856; 0.8411 0.2573 0.1887; 0.6725 0.1968 0.4382; 0.8381 0.4235 0.4379; 0.6669 0.9963 0.7333; 0.8350 0.2523 0.6883; 0.6964 0.1609 0.9357; 0.8319 0.4180 0.9394; 0.6673 0.4906 0.1908; 0.8327 0.7446 0.1869; 0.6668 0.6690 0.4366; 0.8685 0.8970 0.4224; 0.6743 0.5042 0.6844; 0.8353 0.7509 0.6861; 0.6746 0.6712 0.9365; 0.8428 0.9084 0.9457"}}, "run_times": ["one phase's search with PET-MAD, and its r²SCAN+rVV10 relaxations in our DFT code, 6 runs (96 atoms): 106 to 523 s each on 8 vCPUs (AMD EPYC, Intel Xeon).", "one route's r²SCAN+rVV10 relaxations and elastic bands in our DFT code, with starts and steps from PET-MAD (96 atoms): 780 s on 8 vCPUs (Intel Xeon).", "r²SCAN+rVV10 single points in our DFT code, with a search for lower electronic states and Bader charges (96 atoms): 1,664 s on 8 vCPUs (Intel Xeon).", "the phases, bands and saddle relaxed again in r²SCAN, in our DFT code, with steps from PET-MAD (96 atoms): 533 s on 8 vCPUs (Intel Xeon).", "r²SCAN single points in our DFT code, with a search for lower electronic states (96 atoms): 112 s on 8 vCPUs (Intel Xeon).", "the phases, bands and saddle relaxed again in PBEsol, in our DFT code, with steps from PET-MAD (96 atoms): 479 s on 8 vCPUs (Intel Xeon).", "PBEsol single points in our DFT code, with a search for lower electronic states (96 atoms): 93 s on 8 vCPUs (Intel Xeon).", "the phases, bands and saddle relaxed again in LDA, in our DFT code, with steps from PET-MAD (96 atoms): 1,243 s on 8 vCPUs (Intel Xeon).", "LDA single points in our DFT code, with a search for lower electronic states (96 atoms): 62 s on 8 vCPUs (AMD EPYC).", "HSE06 single points in our DFT code, with a search for lower electronic states (96 atoms): 631 s on 16 vCPUs (AMD EPYC)."]}